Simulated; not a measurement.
{"formula": "CuFeF5", "space_group": "P-1", "property": "relaxed structure and formation energy", "method": {"name": "r²SCAN+U (U = 3 eV on Cu and 2.5 eV on Fe)", "program": "dft", "known_error": "On oxides, oxysalts and halides of mono- and divalent Cu in our tests, each left out of the fit of its elements' energies, it missed measured formation enthalpies by 0.02 eV per atom on average. Its competing phases and elements may have used one too. Put on one zero, their energies agreed within 0.13 meV per atom in nine of ten, but about one magnetic run in fifty ended in another state."}, "notes": ["A learned potential took the relaxation's first steps, and DFT finished it. No distortion of lower symmetry was looked for, except any that an order of spins or orbitals brings, so the crystal may be unstable against one.", "The hull is built from a list of measured and predicted phases of these elements, in the same method. Most of those were relaxed by a learned potential and then loosely by DFT, which in a few left the potential's cell as it was.", "The energies of the metals with a U, and of O₂, F₂ and Cl₂, each have a shift that is fitted to measured formation enthalpies.", "In our tests on fluorides of Cr and Co, the method favoured the metal's higher valence by about 0.2 eV per metal atom, which bears on the energy above the hull.", "A label such as F1 counts that element's sites, in the structure's order.", "The formation energy is relative to Cu's fitted energy, Fe's fitted energy and F₂'s fitted energy.", "Our list of phases has no other structure of this formula, so none was compared.", "Its gap is called direct or indirect in the zone of the magnetic cell, which is twice as large as the crystal's primitive cell and folds its bands.", "In our tests on five chlorides and bromides, the gap in r²SCAN with a U was up to 1.5 eV too narrow. We have tested no fluoride, whose gap may be several eV too narrow.", "r²SCAN+U can choose the wrong magnetic order, or give one to a crystal that really has none.", "Where Cu is beyond divalent, the gap and the moments can be false: r²SCAN with a U gave both to LaCuO₃, whose films are paramagnetic metals (Wang et al., arXiv:2504.07369, 2025)."], "caution": "Some of these results are doubtful; see the notes after them.", "structure": {"cell": {"a": 3.833, "b": 4.948, "c": 5.222, "alpha": 93.35, "beta": 104.86, "gamma": 108.2}, "sites": [["Cu", "1a", 0, 0, 0], ["Fe", "1g", 0, 0.5, 0.5], ["F", "1h", 0.5, 0.5, 0.5], ["F", "2i", 0.063, 0.8185, 0.3033], ["F", "2i", 0.221, 0.7636, 0.8364]], "relaxed_in": "r²SCAN+U (U = 3 eV on Cu and 2.5 eV on Fe)", "before_relaxation": {"source": "a calculated one, made by putting other elements into a structure from the Materials Project or the Crystallography Open Database and relaxing it with the learned potential PET-OMat", "space_group": "P-1", "cell": {"a": 3.891, "b": 5.062, "c": 5.29, "alpha": 93.21, "beta": 103.65, "gamma": 107.66}, "sites": [["Cu", "1a", 0, 0, 0], ["Fe", "1g", 0, 0.5, 0.5], ["F", "1h", 0.5, 0.5, 0.5], ["F", "2i", 0.0589, 0.8114, 0.2986], ["F", "2i", 0.2097, 0.763, 0.8281]]}}, "values": {"formation_energy_eV_per_atom": -2.282, "energy_above_hull_meV_per_atom": 30, "band_gap_eV": 3.65, "gap_is_direct": true, "least_direct_gap_eV": 3.65, "density_g_per_cm3": 3.96, "volume_Å3_per_atom": 12.84, "magnetic_order": "antiferromagnetic", "kind_of_order_is_decided_in_this_method": true, "net_moment_μB_per_formula_unit": 0.0, "dimensions_of_bonding": 3, "is_polar": false, "nearest_neighbours_Å": {"Cu–F": 1.87, "Fe–F": 1.92}, "neighbours": {"Cu": "6 F (2 at 1.87, 2 at 1.92 and 2 at 2.72 Å) [CuF₄ square; 2 more F at 3.21 Å]", "Fe": "6 F (4 at 1.92 and 2 at 1.95 Å) [FeF₆ octahedron]", "F1": "2 Fe at 1.92 Å (180° apart)", "F2": "1 Cu at 1.87 Å and 1 Fe at 1.92 Å (Cu–F–Fe 156°)", "F3": "2 Cu at 1.92 and 2.72 Å and 1 Fe at 1.95 Å"}, "shortest_distances_of_other_pairs_Å": {"Cu–Fe": 3.49, "Cu–Cu": 3.83, "Fe–Fe": 3.83}, "lowest_mixture_of_other_formulas": [{"formula": "FeF3", "space_group": "R-3c", "share_of_atoms": 0.571, "formation_energy_eV_per_atom": -2.638, "structure_is_from": "the Materials Project"}, {"formula": "CuF2", "space_group": "P2_1/c", "share_of_atoms": 0.429, "formation_energy_eV_per_atom": -1.878, "structure_is_from": "the Materials Project"}], "energy_above_that_mixture_meV_per_atom": 30}, "notes_on_the_results": {"notes": ["Occupations of the d shells' natural orbitals, out of 1 for each spin, with U = 3 eV on Cu and 2.5 eV on Fe: Cu, majority 1.00, 0.99 × 3, 0.98 and minority 1.00 × 2, 0.99, 0.98, 0.23; Fe, majority 0.99 × 5 and minority 0.20 × 2, 0.08 × 2, 0.07.", "The electrons with a U may settle in several states, and this is the lowest that a search found in this cell."]}, "run_times": {"relaxation_and_ground_state": ["r²SCAN+U single point, 21 runs: from 7 s (7 atoms, 96 k-points, light settings) to 23 s (14 atoms, 60 k-points, spin-polarised, light settings) on 4 vCPUs, summing to 4.8 min.", "r²SCAN+U single point, 4 runs (spin-polarised): from 10 s (28 atoms, 30 k-points, light settings) to 20 s (14 atoms, 240 k-points) on 16 vCPUs, summing to 51 s.", "r²SCAN+U search for the lowest filling of the orbitals, 2 runs (spin-polarised, light settings): 8 s (14 atoms, 18 k-points) and 23 s (7 atoms, 36 k-points) on 4 vCPUs.", "r²SCAN+U relaxation (7 atoms, 96 k-points, spin-polarised, 7 steps): 24 s on 4 vCPUs (Intel Xeon 6975P-C).", "r²SCAN+U relaxation (14 atoms, 72 k-points, spin-polarised, 7 steps): 24 s on 16 vCPUs (AMD EPYC).", "r²SCAN+U single point with band energies, 3 runs (14 atoms, 240 k-points, spin-polarised): from 16 s (bands at 15 k-points) to 45 s (bands at 214 k-points) on 16 vCPUs, summing to 92 s.", "Together these used 68 vCPU-minutes."]}}